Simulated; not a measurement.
{"formula": "Sr3MoO6", "space_group": "P2_1/c", "property": "point defect", "of": {"defect": "Nb on Mo's site"}, "method": {"name": "HSE06 supercell at one k-point, with the atoms held where r²SCAN left them after a search in PBEsol, and corrected for its size", "program": "VASP 6.6.1, with our DFT code for the band gap and the permittivities, and pydefect 0.10.1 for the correction", "known_error": "Only two deep acceptors' levels were checked, which were 0.06 and 0.13 eV deeper than measured; it binds localised holes less deeply than our study in r²SCAN, by up to 2 eV in the widest gaps."}, "notes": ["Charges from +1 to −1 were calculated, in a supercell of 80 atoms whose images lie 11.6 Å apart. There, at one mean-value k-point, away from Γ, VASP relaxed ten defect structures with PBEsol, and then, with r²SCAN, the best at each charge that the defect held. A relaxation stops, often at its first step in the second functional, once it is predicted to gain under 4 meV more in the first or 8 meV in the second, and that gain is counted. One that runs out of steps may have up to 50 meV left. The size correction (after Kumagai and Oba) uses a static permittivity of 21 to 29 by axis.", "Where Nb has a partly filled d or f shell, its levels are less sure, since its structures and spins come from semilocal functionals, and a hybrid too can misplace such a shell.", "This Nb has no valence electron left to give once the defect's charge is −1, so at +1 the further holes are on the host's atoms. Only the nearest neighbours are listed, so longer bonds may be left out.", "In such a compound of Mo, HSE06's gap may be too wide as well as too narrow, and the levels' depths err with it.", "The remaining notes are on the crystal's structure and ground state.", "The gap in r²SCAN is typically 20 to 30% too narrow, by our tests."], "caution": "Some of these results are doubtful; see the notes after them.", "structure": {"cell": {"a": 5.809, "b": 6.07, "c": 10.154, "beta": 124.84}, "sites": [["Sr", "2a", 0, 0, 0], ["Sr", "4e", 0.2598, 0.0532, 0.7453], ["Mo", "2d", 0.5, 0, 0.5], ["O", "4e", 0.1805, 0.0465, 0.2828], ["O", "4e", 0.2752, 0.6727, 0.0449], ["O", "4e", 0.3989, 0.2369, 0.0646]], "relaxed_in": "r²SCAN", "starting_structure": "a calculated one from the Alexandria database"}, "values": {"host_band_gap_eV": 3.69, "stable_charges": [1, -1], "transition_levels": [{"charges": "+1/-1", "above_valence_band_eV": 1.18, "below_conduction_band_eV": 2.52}]}, "ground_state": {"method": "r²SCAN", "program": "our DFT code", "energy_above_hull_meV_per_atom": 13, "magnetic_order": "none"}, "notes_on_the_results": {"notes": ["VASP then ran HSE06 on three of the defect's structures and on the perfect cell, with the atoms held. Those are the states that were stable in r²SCAN or might become so, with any other spin that lay lowest in PBEsol but that neither of the two could hold, and the hybrid hasn't tested any other charge. The valence-band top is the perfect cell's highest level, moved by r²SCAN's step from its k-point to the true top, and the gap of 3.7 eV is HSE06's by our DFT code.", "As the Fermi level rises through the gap, the defect's charge goes from +1 to −1. (+1/−1) lies 1.18 eV above the valence-band top and 2.52 eV below the conduction-band bottom. It takes more than one electron at once (negative U), and there the charge 0 lies 0.17 eV higher.", "Counting from the valence-band top, the study from r²SCAN's energies, in the same gap, has (+1/0) unsettled at 0.30 eV; (0/−1) at 1.81 eV. That study's energy at a charge of 0 isn't plain r²SCAN's, whose self-interaction tends to spread a carrier. The trapped hole's energy is taken from its orbital, as calculated in the same structure without that carrier.", "At a charge of −1, it has 6 O at 2.00 to 2.03 Å, where Mo had 6 O at 1.93 Å. At a charge of +1, it has 6 O at 1.89 to 2.20 Å, where Mo had 6 O at 1.93 Å, and one O atom has moved 0.9 Å off its site, and two O have formed a bond of 1.51 Å.", "With self-interaction taken out, the study in r²SCAN traps a hole 1.81 eV from the valence-band top, at a charge of 0. Methods can differ by half an eV or more on such a carrier, even on one structure.", "The remaining notes are on the crystal's structure and ground state.", "The crystal lies 13 meV per atom above another structure of this formula, one built by analogy with a form of Sr₃WO₆, in space group P1."]}, "run_times": {"this_property": ["Our DFT code, r²SCAN single point (20 atoms, 36 k-points): 10 s on 4 vCPUs (AMD EPYC).", "Our DFT code, HSE06 single point with band energies (20 atoms, 36 k-points, bands at 5 k-points): 2.2 min on 16 vCPUs (AMD EPYC).", "Our DFT code, r²SCAN single point with band energies (20 atoms, 64 k-points, bands at 4 k-points): 16 s on 4 vCPUs (AMD EPYC).", "Our DFT code, r²SCAN DFPT Γ-point phonons, permittivity and Born charges with their ground state (20 atoms, 60 k-points, further k-points of its own for the field's response): 72 s on 16 vCPUs (AMD EPYC).", "pydefect, finite-size charge corrections, 19 runs: 2 to 4 s each on 4 vCPUs (AMD EPYC), summing to 54 s.", "Its runs, timed or not, include those on the perfect crystal, and the semilocal search for the defect's structures."]}}